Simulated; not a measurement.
{"formula": "TiAu", "space_group": "P4/mmm", "property": "a calculation that gave no result", "of": {"calculation": "magnetocrystalline anisotropy", "settings": {"functional": "r2SCAN", "self-consistent": false}}, "method": {"name": "magnetocrystalline anisotropy, for the crystal as relaxed in r²SCAN", "program": "dft"}, "notes": ["The remaining notes are on the crystal's structure and ground state.", "r²SCAN can give a metal moments that are too large, or that the real one lacks, and can choose the wrong order."], "caution": "The crystal's structure or ground state is in some doubt; see the notes after the results.", "structure": {"cell": {"a": 2.93, "c": 3.938}, "sites": [["Ti", "1a", 0, 0, 0], ["Au", "1d", 0.5, 0.5, 0.5]], "relaxed_in": "r²SCAN", "starting_structure": "a calculated one from the Materials Project"}, "ground_state": {"method": "r²SCAN", "program": "dft", "energy_above_hull_meV_per_atom": 47, "magnetic_order": "antiferromagnetic"}, "notes_on_the_results": {"notes": ["The anisotropy is not settled, since the spins' response to spin–orbit coupling could not be solved.", "The remaining notes are on the crystal's structure and ground state.", "The crystal's relaxation began in space group Pm-3m with 2 atoms in the primitive cell, and didn't keep that symmetry.", "The crystal lies 47 meV per atom above another structure of this formula, one from the Materials Project in space group Pmma.", "Against the structure on which the magnetic orders were first compared, the lowest one's relaxation strains the crystal by up to 19.0%."]}, "run_times": {"this_calculation": ["r²SCAN single point with force-theorem magnetic anisotropy, stopped by an error (4 atoms, 845 k-points, spin-polarised): 7 s on 16 vCPUs (AMD EPYC)."]}}